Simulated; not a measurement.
{"material": "amorphous SiO₂/largely crystalline HfO₂ with an oxide layer of 50% Ce and 50% Gd, at 10.9×10¹⁴ cations/cm²", "family": "thinner and thicker dipole layers between amorphous silica and largely crystalline hafnia", "design": {"dopant": "Ce", "codopant": "Gd", "share": 50, "cations": 12}, "added_cations_1e14_per_cm2": {"Ce": 5.44, "Gd": 5.44}, "method": "Learned potentials made this structure. NEP89 quenched the two films, and PET-MAD relaxed them, and then, with every mass set to 25 u, melted the middle of the stack at 5000 K, held it at 3200 K for 4.5 ps, cooled it to 1400 K in 9 ps and then to 100 K, and relaxed it. r²SCAN in VASP at 420 eV (PAW, Γ point, dipole correction) then relaxed it for up to 12 steps, towards 0.12 eV/Å. Atoms tagged 0 stayed where the potentials put them, and those tagged 2 moved as one body. A threshold shift is the vacuum step of a blank, which is the same stack with a layer of HfO₂, less this stack's. The learned potential is poor for open 4f shells, so it melted Y in place of Gd, and only the DFT relaxation tells the two apart. There Gd is trivalent, with its 4f electrons held in the core, so their levels are left out of the gap. Our DFT code has no PAW file of Eu, Gd or Yb with 4f in the core, so VASP calculated these cells. The undoped ones are our DFT code's. The blank's layer has as many cations as this one. What HSE06 adds to the blank is taken from a blank with eight. No cell was tested for whether bonds still join the silica to the hafnia.", "check_against_measurements": "At this dose the method failed its check. With La, Al and Y, mean shifts from the blank were 0.37 V off, where predicting no shift gives 0.29, though the three came out in the measured order. From the stack with no layer, which wasn't the check's zero, they were 0.20 V off. The measured values were interpolated or scaled from other doses, and the other elements and quantities are unchecked at this one. No measured shift was compared for Ce. Measured with Gd alone, in other stacks: about −0.35 V from a cap of unknown dose, though +0.11 V without the gate's silicon overlayer (Caraveo-Frescas et al., Applied Physics Letters, 2012).", "limits": "There is no silicon channel, gate metal or fixed charge, and the layer was put at the interface by hand. The potentials have no explicit long-range electrostatics. PET-MAD's energies favour large dipoles more than r²SCAN's do, so it probably exaggerates differences between layers. The slab's free faces can set its gap. The melt's height is fixed by an assumed volume for each oxide, which the added thickness mostly repeats.", "note": "This is one small glass. Its step scatters from glass to glass by 0.6 to 1.2 V, depending on the layer, so only the mean of many is a prediction. A state's shares are of its weight inside VASP's PAW spheres, and another division would give other shares.", "zero_of_the_shifts": "The blank only adds HfO₂ to HfO₂, which should shift nothing, yet its vacuum step lies 0.41 ± 0.05 V from that of the stack with no layer, for an unknown cause. So the zero of these shifts is unsure by about that much, and those from the blank were mostly more negative than the measured ones.", "threshold_shift_of_all_cells_V": {"mean": -0.702, "standard_error": 0.07, "cells": 125, "mean_from_the_stack_with_no_layer": -0.285}, "r2SCAN": {"vacuum_step_hafnia_less_silica_eV": -0.762, "slab_gap_eV": 1.613, "highest_filled_state_shares": {"O": 0.95, "Si": 0.0, "Hf": 0.05, "Ce": 0.0, "Gd": 0.0}, "lowest_empty_state_shares": {"O": 0.01, "Si": 0.0, "Hf": 0.0, "Ce": 0.99, "Gd": 0.0}, "threshold_shift_V": -0.911, "largest_force_left_eV_per_angstrom": 0.256, "dopants": {"Ce": {"effective_coordination_number": 5.17, "oxygen_bond_angstrom": 2.247, "share_of_its_oxygens_on_Si": 0.41, "share_of_its_oxygens_on_Hf": 0.48}, "Gd": {"effective_coordination_number": 5.37, "oxygen_bond_angstrom": 2.295, "share_of_its_oxygens_on_Si": 0.75, "share_of_its_oxygens_on_Hf": 0.25}}, "Si_O_Si_bridges": 37, "oxygens_on_one_Si": 23, "O_O_bonds": 0}, "structure_from_the_learned_potentials": {"cell_angstrom": [10.5, 10.5, 31.0], "elements": "O O O O O Si Si O Si Si Si Si O O O O O O Si O O O Si O Si Si O Si Si O O O O O O Si O O O O Si O O O O Si Si Si O O O Si Si Si O O O O O O O Si O O O Si O O Si Si O O Hf O O O Hf Hf O O O O Hf O O Hf O O Hf O Hf O O O Hf O O O O O Hf Hf O O O O O O O Hf O O O O O O O Hf Hf Hf Hf O O O O O Hf O O Hf Hf O O Hf Hf O O Hf Hf O Hf Hf O O O Ce O O Ce Gd O O O O Ce O Gd Gd O Gd Ce O O O Ce O O O O O Gd O O Gd O Ce O", "tags": "000111011101001011000011101100111010001100010100101011000010011110001111122112112121112111222211122221122222211211121122211122222212112112111221111111111111111111111111111111111", "positions_angstrom": [[0.65, 7.372, 8.68], [7.923, 1.244, 8.909], [8.606, 9.774, 5.896], [0.162, 0.485, 16.648], [1.884, 0.618, 11.502], [7.286, 7.258, 9.994], [7.054, 9.508, 6.338], [7.063, 6.042, 11.058], [8.279, 2.824, 9.292], [5.822, 3.268, 16.962], [3.577, 5.791, 7.27], [4.291, 8.525, 15.713], [9.646, 9.429, 8.203], [1.666, 3.479, 5.344], [8.782, 7.934, 10.181], [0.365, 2.667, 7.442], [3.025, 4.6, 13.475], [4.828, 4.796, 10.323], [6.63, 6.561, 7.074], [2.725, 1.775, 6.965], [2.504, 6.864, 6.671], [7.392, 6.573, 8.518], [5.074, 0.023, 13.55], [3.638, 0.776, 13.727], [10.081, 10.282, 15.246], [6.426, 0.661, 8.646], [5.567, 0.356, 9.982], [2.071, 5.706, 12.76], [10.016, 9.482, 6.635], [9.395, 3.806, 5.571], [9.644, 2.83, 10.109], [2.671, 6.066, 11.274], [5.986, 8.264, 10.197], [0.58, 0.2, 6.452], [10.052, 8.678, 15.61], [1.262, 1.297, 7.455], [8.175, 3.65, 7.884], [7.003, 2.709, 5.644], [7.094, 3.45, 10.25], [2.475, 3.546, 10.589], [0.353, 3.848, 6.295], [1.536, 0.612, 8.883], [5.041, 6.431, 7.362], [6.023, 4.154, 12.592], [3.737, 4.37, 6.525], [4.949, 9.477, 10.586], [5.783, 1.675, 5.954], [3.136, 2.977, 5.96], [8.421, 3.095, 16.12], [4.432, 2.27, 5.227], [4.44, 8.964, 17.28], [7.929, 3.869, 6.297], [3.198, 4.925, 10.215], [1.918, 10.218, 10.176], [6.676, 9.743, 7.911], [6.801, 7.912, 6.168], [5.627, 1.62, 7.588], [6.175, 0.134, 5.512], [4.848, 9.55, 12.212], [0.434, 5.36, 6.912], [0.163, 8.031, 6.218], [10.136, 8.434, 9.395], [0.669, 9.164, 10.43], [9.979, 2.828, 18.304], [3.368, 9.404, 10.079], [0.928, 6.899, 7.124], [2.892, 5.455, 8.702], [7.207, 5.324, 6.187], [6.261, 4.592, 11.044], [10.111, 4.434, 13.792], [6.144, 1.2, 13.362], [0.579, 4.933, 12.509], [10.35, 7.834, 20.278], [1.581, 0.165, 23.76], [10.326, 8.271, 25.771], [5.191, 3.721, 20.148], [5.344, 0.1, 18.085], [3.328, 1.582, 24.244], [3.297, 4.078, 21.745], [8.506, 8.956, 20.063], [6.83, 0.212, 25.715], [2.719, 8.86, 15.38], [10.326, 6.83, 24.247], [10.413, 9.306, 21.672], [5.439, 1.111, 19.914], [8.592, 10.398, 21.59], [5.077, 7.945, 23.957], [6.756, 7.288, 18.341], [6.837, 7.809, 20.336], [3.366, 6.553, 22.179], [5.078, 9.418, 25.346], [8.589, 5.417, 23.761], [3.328, 0.213, 25.717], [8.575, 7.943, 23.959], [10.311, 2.607, 20.338], [1.288, 1.154, 19.915], [6.813, 9.311, 21.846], [6.824, 8.271, 25.773], [5.077, 2.696, 23.954], [6.829, 5.461, 25.716], [5.078, 4.168, 25.344], [6.904, 2.642, 20.435], [1.949, 9.174, 19.994], [10.331, 5.462, 25.721], [3.328, 5.463, 25.718], [3.329, 8.273, 25.771], [8.589, 0.165, 23.761], [1.58, 5.415, 23.762], [10.33, 0.211, 25.718], [8.63, 5.229, 21.67], [10.35, 1.309, 22.08], [8.578, 2.694, 23.958], [3.352, 0.864, 18.24], [8.568, 3.866, 20.12], [1.629, 6.658, 20.236], [1.577, 7.943, 23.96], [9.64, 6.346, 17.208], [1.566, 5.154, 21.623], [3.326, 6.833, 24.246], [6.825, 6.832, 24.247], [1.578, 9.418, 25.346], [1.498, 3.817, 19.961], [6.866, 4.065, 21.943], [10.343, 4.041, 21.861], [5.083, 0.169, 23.76], [10.33, 3.021, 25.768], [8.578, 9.417, 25.346], [6.826, 3.022, 25.77], [1.581, 2.694, 23.957], [1.58, 4.167, 25.346], [3.363, 7.824, 20.63], [3.33, 3.021, 25.77], [6.808, 6.584, 21.991], [5.06, 5.1, 21.661], [6.827, 1.584, 24.245], [8.578, 1.262, 20.071], [4.408, 3.827, 17.616], [8.581, 4.167, 25.345], [1.634, 0.013, 21.62], [3.391, 9.271, 22.029], [5.116, 10.442, 21.637], [10.329, 1.58, 24.244], [5.079, 5.418, 23.76], [10.31, 6.584, 22.11], [7.572, 7.27, 15.316], [3.325, 2.659, 19.8], [8.512, 4.796, 13.828], [5.047, 9.032, 20.008], [1.143, 6.86, 15.939], [2.142, 9.52, 13.285], [4.777, 6.97, 15.591], [4.846, 6.432, 20.047], [5.779, 3.459, 15.197], [6.83, 1.331, 22.093], [1.668, 10.098, 17.993], [1.832, 7.113, 13.543], [0.738, 2.656, 11.461], [4.781, 6.074, 17.735], [8.73, 6.485, 20.062], [4.415, 2.957, 13.58], [6.624, 5.724, 14.631], [0.053, 8.622, 18.354], [0.366, 4.981, 15.105], [5.266, 9.44, 14.751], [8.732, 4.507, 17.793], [3.349, 1.293, 21.882], [2.556, 6.588, 17.278], [5.691, 1.572, 16.808], [6.988, 2.937, 18.288], [7.274, 10.038, 17.765], [7.907, 2.376, 14.17], [10.029, 2.832, 13.415], [8.609, 0.481, 15.178], [8.575, 1.33, 17.397], [0.471, 10.498, 13.947], [8.386, 8.161, 17.213], [6.564, 4.945, 16.887]]}, "structure_after_r2SCAN": {"cell_angstrom": [10.5, 10.5, 31.0], "elements": "O O O O O Si Si O Si Si Si Si O O O O O O Si O O O Si O Si Si O Si Si O O O O O O Si O O O O Si O O O O Si Si Si O O O Si Si Si O O O O O O O Si O O O Si O O Si Si O O Hf O O O Hf Hf O O O O Hf O O Hf O O Hf O Hf O O O Hf O O O O O Hf Hf O O O O O O O Hf O O O O O O O Hf Hf Hf Hf O O O O O Hf O O Hf Hf O O Hf Hf O O Hf Hf O Hf Hf O O O Ce O O Ce Gd O O O O Ce O Gd Gd O Gd Ce O O O Ce O O O O O Gd O O Gd O Ce O", "tags": "000111011101001011000011101100111010001100010100101011000010011110001111122112112121112111222211122221122222211211121122211122222212112112111221111111111111111111111111111111111", "positions_angstrom": [[0.65, 7.372, 8.68], [7.923, 1.244, 8.909], [8.606, 9.774, 5.896], [0.463, 0.754, 16.311], [2.126, 0.594, 11.393], [7.332, 7.291, 9.979], [7.054, 9.508, 6.338], [7.135, 6.086, 11.053], [8.359, 2.806, 9.278], [6.302, 3.482, 16.663], [3.577, 5.791, 7.27], [4.557, 8.708, 15.609], [9.646, 9.429, 8.203], [1.666, 3.479, 5.344], [8.816, 7.965, 10.187], [0.365, 2.667, 7.442], [3.086, 4.792, 13.597], [4.983, 4.846, 10.082], [6.63, 6.561, 7.074], [2.725, 1.775, 6.965], [2.504, 6.864, 6.671], [7.392, 6.573, 8.518], [5.146, 0.15, 13.413], [3.725, 0.89, 13.711], [10.352, 10.543, 14.941], [6.426, 0.661, 8.646], [5.564, 0.367, 9.977], [2.21, 5.824, 12.702], [10.016, 9.482, 6.635], [9.395, 3.806, 5.571], [9.759, 2.753, 10.048], [2.922, 6.113, 11.258], [6.037, 8.283, 10.212], [0.58, 0.2, 6.452], [10.519, 8.917, 15.189], [1.262, 1.297, 7.455], [8.175, 3.65, 7.884], [7.003, 2.709, 5.644], [7.249, 3.479, 10.29], [2.691, 3.575, 10.716], [0.353, 3.848, 6.295], [1.536, 0.612, 8.883], [5.041, 6.431, 7.362], [5.979, 4.272, 12.469], [3.737, 4.37, 6.525], [4.957, 9.467, 10.538], [5.783, 1.675, 5.954], [3.136, 2.977, 5.96], [8.71, 3.209, 15.773], [4.432, 2.27, 5.227], [4.741, 9.157, 17.166], [7.929, 3.869, 6.297], [3.347, 4.944, 10.186], [2.008, 10.17, 10.101], [6.676, 9.743, 7.911], [6.801, 7.912, 6.168], [5.627, 1.62, 7.588], [6.175, 0.134, 5.512], [4.779, 9.588, 12.164], [0.434, 5.36, 6.912], [0.163, 8.031, 6.218], [10.165, 8.453, 9.399], [0.722, 9.179, 10.417], [10.482, 3.171, 17.873], [3.422, 9.318, 9.939], [0.928, 6.899, 7.124], [2.892, 5.455, 8.702], [7.207, 5.324, 6.187], [6.339, 4.641, 10.943], [10.212, 4.561, 13.668], [6.203, 1.29, 13.081], [0.722, 5.094, 12.444], [10.888, 8.331, 19.956], [2.127, 0.684, 23.348], [10.872, 8.789, 25.359], [5.748, 4.289, 19.735], [5.728, 0.349, 17.869], [3.875, 2.1, 23.832], [3.838, 4.586, 21.307], [9.104, 9.482, 19.705], [7.376, 0.73, 25.303], [2.973, 9.022, 15.311], [10.873, 7.349, 23.835], [10.959, 9.823, 21.324], [5.925, 1.609, 19.54], [9.134, 10.906, 21.215], [5.623, 8.463, 23.545], [7.289, 7.552, 17.996], [7.446, 8.306, 19.955], [3.901, 7.056, 21.79], [5.624, 9.937, 24.934], [9.135, 5.935, 23.349], [3.874, 0.731, 25.305], [9.121, 8.461, 23.547], [10.838, 3.11, 19.919], [1.805, 1.632, 19.513], [7.361, 9.824, 21.429], [7.37, 8.789, 25.361], [5.624, 3.215, 23.542], [7.375, 5.98, 25.304], [5.624, 4.686, 24.932], [7.428, 3.167, 20.058], [2.435, 9.655, 19.644], [10.877, 5.98, 25.309], [3.874, 5.982, 25.306], [3.875, 8.791, 25.359], [9.135, 0.683, 23.349], [2.126, 5.934, 23.35], [10.876, 0.729, 25.306], [9.165, 5.716, 21.267], [10.888, 1.836, 21.668], [9.124, 3.212, 23.546], [3.838, 1.224, 17.84], [9.105, 4.376, 19.672], [2.183, 7.152, 19.862], [2.123, 8.462, 23.548], [10.132, 6.748, 17.023], [2.1, 5.643, 21.222], [3.872, 7.351, 23.834], [7.372, 7.35, 23.835], [2.124, 9.936, 24.934], [2.024, 4.289, 19.562], [7.417, 4.585, 21.546], [10.869, 4.548, 21.437], [5.629, 0.688, 23.348], [10.876, 3.539, 25.356], [9.124, 9.935, 24.934], [7.372, 3.541, 25.358], [2.127, 3.212, 23.545], [2.126, 4.685, 24.934], [3.89, 8.335, 20.267], [3.876, 3.54, 25.358], [7.334, 7.105, 21.602], [5.597, 5.62, 21.277], [7.373, 2.102, 23.833], [9.086, 1.752, 19.694], [4.861, 3.97, 17.336], [9.127, 4.686, 24.933], [2.157, 0.522, 21.233], [3.927, 9.791, 21.634], [5.66, 10.944, 21.267], [10.875, 2.099, 23.832], [5.625, 5.936, 23.348], [10.881, 7.082, 21.714], [7.963, 7.388, 14.998], [3.864, 3.1, 19.42], [8.611, 4.911, 13.534], [5.58, 9.543, 19.65], [1.5, 7.009, 15.8], [2.239, 9.588, 13.19], [5.095, 7.188, 15.386], [5.367, 6.967, 19.714], [6.076, 3.607, 14.931], [7.355, 1.845, 21.697], [2.117, 10.484, 17.61], [1.975, 7.264, 13.424], [0.879, 2.564, 11.439], [5.243, 6.263, 17.543], [9.244, 7.058, 19.769], [4.44, 3.095, 13.546], [6.824, 5.916, 14.303], [0.629, 8.973, 17.953], [0.305, 5.113, 15.07], [5.498, 9.659, 14.654], [9.267, 4.769, 17.186], [3.878, 1.81, 21.47], [3.003, 6.628, 17.022], [6.321, 1.774, 16.562], [7.477, 3.322, 17.967], [7.619, 10.207, 17.608], [7.993, 2.413, 13.92], [10.171, 2.965, 13.297], [8.796, 0.516, 14.992], [8.9, 1.55, 17.221], [0.628, 10.888, 13.59], [8.759, 8.472, 16.761], [6.954, 5.178, 16.477]]}, "run_times": ["melt and quench of 2 cells with the learned potential PET-MAD, 64 runs (177 atoms): 2,506 to 5,642 s each on 4 vCPUs (AMD EPYC, Intel Xeon).", "r²SCAN relaxation in VASP, 128 runs (177 atoms): 2,319 to 20,330 s each on 16 vCPUs (AMD EPYC, Intel Xeon).", "HSE06 single point in VASP, 4 runs (177 atoms): 1,984 to 5,320 s each on 16 vCPUs (AMD EPYC)."]}